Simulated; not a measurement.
{"formula": "Pd4GaSn2", "space_group": "P1", "property": "plasma frequency and Fermi velocity", "method": {"name": "r²SCAN", "program": "The DFT code and BoltzTraP2 26.3.1", "known_error": "In our tests on 28 metals, its plasma frequencies missed the measured ones by 13% in the median and were mostly too high, most of all in the magnets Fe and FeSn, at 1.7 and 2.6 times the measured."}, "notes": ["BoltzTraP2 interpolated the bands from 1250 irreducible k-points. The sums over the Fermi surface are at 300 K, without spin–orbit coupling. The plasma frequency is Drude's, unscreened. All electrons are taken to have one mean free path λ, which isn't calculated. Correlations that make electrons heavier are left out."], "caution": "The crystal's structure or ground state is in some doubt; see the notes after the results.", "values": {"plasma_frequency_eV": 4.05, "rms_fermi_velocity_1e5_m_per_s": 6.1, "resistivity_times_mean_free_path_1e-16_ohm_m2": 19.8, "lowest_plasma_frequency_eV": 3.71, "highest_plasma_frequency_eV": 4.42, "resistivity_times_mean_free_path_along_best_axis_1e-16_ohm_m2": 16.7, "resistivity_times_mean_free_path_along_worst_axis_1e-16_ohm_m2": 22.5}, "structure": {"cell": {"a": 5.761, "b": 6.944, "c": 7.135, "alpha": 107.21, "beta": 102.56, "gamma": 109.26}, "sites": [["Pd", "1a", 0, 0, 0], ["Pd", "1a", 0.115, 0.7571, 0.4277], ["Pd", "1a", 0.3719, 0.5979, 0.7351], ["Pd", "1a", 0.4043, 0.1898, 0.4245], ["Pd", "1a", 0.5331, 0.6212, 0.3769], ["Pd", "1a", 0.6028, 0.2167, 0.0818], ["Pd", "1a", 0.8217, 0.0392, 0.3755], ["Pd", "1a", 1.0575, 0.447, 0.9809], ["Ga", "1a", 0.3458, 0.8551, 0.1173], ["Ga", "1a", 1.0873, 0.3564, 0.3098], ["Sn", "1a", 0.2194, 0.1709, 0.7434], ["Sn", "1a", 0.6276, 0.0036, 0.6942], ["Sn", "1a", 0.725, 0.6382, 0.0734], ["Sn", "1a", 0.8616, 0.5506, 0.6462]], "relaxed_in": "r²SCAN", "starting_structure": "a calculated one from the Alexandria database"}, "ground_state": {"method": "r²SCAN", "program": "dft", "energy_above_hull_meV_per_atom": 86, "magnetic_order": "none"}, "notes_on_the_results": {"notes": ["The plasma frequency is 4.42 eV at 16° from [1−10], 3.99 at 15° from the normal to the ab plane and 3.71 at 6° from [110], with a root mean square of 4.05. On their own k-mesh, these sums have 0.29 states per eV and atom at the Fermi level.", "The resistivity times λ is 16.7 × 10⁻¹⁶ Ω m² at 8° from [1−10], 21.1 at 7° from [111] and 22.5 at 9° from [11−1], with a harmonic mean of 19.8.", "The remaining notes are on the crystal's structure and ground state.", "The crystal's relaxation moved far from the starting structure."]}, "run_times": {"this_property": ["r²SCAN single point with band energies, 6 runs (14 atoms, 210 k-points): from 73 s (bands at 625 k-points) to 2.8 min (bands at 320 k-points) on 16 vCPUs (Intel Xeon), summing to 10 min.", "BoltzTraP2, band interpolation and Boltzmann transport, 3 runs (14 atoms, 6 bands): from 5 s (170 irreducible k-points) to 8 s (1,250 irreducible k-points) on 4 vCPUs (AMD EPYC), summing to 18 s.", "Together these used 2.7 vCPU-hours."]}}